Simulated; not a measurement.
{"formula": "ScNbC", "space_group": "Pmmn", "property": "orbital make-up of the electronic states", "method": {"name": "r²SCAN, with Löwdin's projections of the states", "program": "our DFT code", "known_error": "In our tests on 61 crystals, our DFT code and VASP agreed within 0.05 eV on a centre and 1 point on a share nine times in ten, but another choice of orbitals often changes a share by 10 to 60% of itself, and typically moves a centre by 0.1 eV, or by 0.3 for an early metal's d and 0.7 for a metal's p."}, "notes": ["Our DFT code projects the states on free atoms' orbitals, made orthogonal by Löwdin's method, and our own script averages over energy, so counts and shares are approximate.", "A shell's centre is the mean energy of the middle 80% of its filled states, over all its element's atoms, and its marks are the means around their 10% and 90% points. Its count includes its share of the bonds, so a formally empty shell has one too.", "Energies are from the Fermi level, and states are counted down to −17 eV. A shell may have gaps between its marks, so its centre is a mean and needn't be a level. Weight in a distant band can pull a mark far out, and the centre too.", "Densities of states are of both spins, and are converged to about 5%, except beside narrow peaks and in dips. Those at the Fermi level are averaged over about 0.1 eV, so beside a steep edge they take in its tail.", "The rest of the states lies in shells that aren't named, such as most elements' outer s, or in no orbital, as between the atoms. Most metals' empty p shells aren't projected on, so their neighbours' counts and shares take in part of that weight.", "The d shell of Sc is wide enough to take in part of the neighbours' states, so its weight in the filled states and at the Fermi level can be too high."], "values": {"filled_shells": {"Sc 3d": {"electrons_per_atom": 1.8, "centre_eV": -1.62, "lower_mark_eV": -5.4, "upper_mark_eV": -0.3}, "Nb 4d": {"electrons_per_atom": 4.0, "centre_eV": -2.78, "lower_mark_eV": null, "upper_mark_eV": -0.5}, "C 2p": {"electrons_per_atom": 3.3, "centre_eV": -3.66, "lower_mark_eV": -5.1, "upper_mark_eV": -2.1}}, "states_at_the_fermi_level_per_eV_per_atom": 0.3, "mean_states_per_eV_per_atom_in_ranges_from_the_fermi_level": {"−1.5 to 0 eV": 0.68, "−0.3 to 0 eV": 0.48, "0 to 0.3 eV": 0.29, "0 to 1.5 eV": 0.57}, "shares_at_the_fermi_level_percent": {"Nb 4d": 54, "Sc 3d": 33, "C 2p": 8, "the rest": 6}, "states_at_the_fermi_level_per_eV_per_atom_of_its_element": {"Sc 3d": 0.3, "Nb 4d": 0.49, "C 2p": 0.069}}, "structure": {"origin_choice": 2, "cell": {"a": 3.262, "b": 4.386, "c": 6.579}, "sites": [["Sc", "2a", 0.25, 0.25, 0.1387], ["Nb", "2a", 0.25, 0.25, 0.5995], ["C", "2b", 0.25, 0.75, 0.6267]], "relaxed_in": "r²SCAN", "starting_structure": "a calculated one from the Alexandria database"}, "ground_state": {"method": "r²SCAN", "program": "our DFT code", "energy_above_hull_meV_per_atom": 0, "magnetic_order": "none"}, "notes_on_the_results": {"notes": ["Part of Nb 4d lies far down, among the s bands, which pull its lower mark down to −7.6 eV, so that isn't given as a value.", "Within 1.5 eV of the Fermi level the density of states, per eV and atom and averaged over about 0.1 eV, is highest (0.96) at −0.75 eV. It stays above half of that from −1.43 to −0.18 eV. Within 1.5 eV of the Fermi level it is lowest (0.28) at +0.10 eV."]}, "run_times": {"this_property": ["Our DFT code, r²SCAN single point with density of states (6 atoms, 528 k-points, 3,000-point k-mesh for the density of states): 11 s on 16 vCPUs (AMD EPYC)."]}}